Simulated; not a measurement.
{"subject": "a clean grain boundary", "material": "Mo (bcc)", "boundary": "Σ17 (334)[1-10] symmetric tilt boundary", "method": "Plane-wave PAW DFT in our DFT code, at 0 K, without vibrations or spin–orbit coupling. The cell is a periodic bicrystal of 48 atoms, with two equivalent boundaries about 13 Å apart. r²SCAN relaxed its atoms (to 0.01 eV/Å, from a shaken start in place of the program's test for saddles) and its third vector, with the other two held at r²SCAN's bulk lattice. The boundary's energy is the bicrystal's excess over the perfect crystal, on the same k-points in the plane. The work of separation is the energy to part one boundary into two faces in the same repeat, so it has no plastic work and no larger reconstruction. The faces are as the cut leaves them, and may keep part of the boundary. r²SCAN relaxed the faces on a coarser mesh, and their energy is on the bicrystal's. The values in PBEsol and RPBE are single points on r²SCAN's structures, scaled evenly to each method's own bulk volume. The bicrystal's mesh has 120 k-points, a Gaussian smearing of 0.15 eV is extrapolated to none, and the smooth cutoff's middle is 450 eV in r²SCAN, 450 eV in PBEsol and 450 eV in RPBE. The search for lower electronic states was on for these energies.", "search": "Potentials only proposed the structures. 1,555 trials, many with annealing, varied the grains' slide and the boundary's number of atoms, in repeats of up to 2 coincidence cells. Most ran on the learned potential NEP89, and the learned potential PET-MAD ranked the best. The first two searches, which were independent, ended on the same energy. r²SCAN relaxed 6 candidates, and this is the lowest that ended soundly, or the simplest within 0.003 J/m² plus 0.7% of it. The cut is the weakest that the potential found among 29 flat and wavy ones.", "lab_check": "This sort missed its lab check, of clean boundaries in metals. The median of three of our higher-energy boundaries stood for a polycrystal. The energies were measured hot, and ours are at 0 K. Works of separation are unchecked.", "our_tests": "These are of samples from all our crystals. Of 62 boundaries searched again, about three times as long and from other seeds, 4 fell by 3 to 5% in energy and no other by over 1%. In 30, grains 1.7 times as thick changed the energy by 1.3% on average (at most 6.5%), and the excess volume by 0.03 Å (10% of its mean). Relaxing 13 again, with no symmetry and the program's own tolerances and test for saddles, left 12 within 0.5%, while one grain of the other transformed. On six, VASP's r²SCAN was within 3% of our DFT code's in the work of separation, and in the energy within 4%, or 0.003 J/m² for a twin of 0.02.", "geometry": {"relation": "The upper grain is the lower one turned by 180° about the boundary's normal.", "disorientation_deg": 61.9, "lower_grain's_directions": {"x": "[1-10]", "y": "[22-3]"}, "r²SCAN_lattice_constants_A": [3.151, 3.151, 3.151], "in_series": ["symmetric tilt about [1-10], at 93.4° (the tilt angle, which is 0° on (001))"]}, "boundary_energy_J_m2": {"r²SCAN": 1.998, "PBEsol": 1.948, "RPBE": 1.782}, "work_of_separation_J_m2": {"r²SCAN": 4.51, "PBEsol": 4.83, "RPBE": 3.9}, "agreement": "The methods agree on the sign of the boundary's energy, and span 11% of r²SCAN's value. The methods agree on the sign of the work of separation, and span 21% of r²SCAN's value.", "r²SCAN_form": {"about": "A bond joins atoms within 3.8 Å. An atom is disturbed if its nearest shells, of twelve or more atoms, lie, as a root mean square, over a tenth of the shortest bond from their places in either grain. A hole's radius is the distance from its middle to the nearest nucleus. Counts are for one boundary.", "excess_volume_A3_per_A2": 0.2, "repeat_in_coincidence_cells": 1, "repeat's_area_A2": 28.9, "the_boundary's_plane_is": "no mirror or glide plane", "disturbed_atoms_per_nm2": 31.1, "net_bonds_missing_per_nm2": 10.4, "bonds_cut_in_separation_per_nm2": 58.7, "shortest_distances_A": {"bicrystal": {"Mo–Mo": 2.43}, "bulk": {"Mo–Mo": 2.73}}, "roomiest_hole's_radius_A": {"bicrystal": 2.09, "bulk": 1.76}}, "r²SCAN_sites": {"about": "The 12 most disturbed of the boundary's unlike sites, and then the bulk's.", "columns": ["element", "height_over_the_boundary_A", "in_each_repeat", "bonds", "shortest_bond_A", "mean_bond_A", "voronoi_volume_A3", "bader_charge_e"], "rows": [["Mo", 0.5, 1, 11, 2.43, 2.78, 15.2, -0.21], ["Mo", -1.83, 1, 12, 2.43, 2.82, 15.0, -0.16], ["Mo", 0.68, 1, 14, 2.63, 2.94, 16.3, 0.02], ["Mo", 1.19, 1, 14, 2.63, 3.02, 17.2, 0.04], ["Mo", -0.87, 1, 14, 2.6, 3.01, 17.7, 0.07], ["Mo", -0.63, 1, 14, 2.6, 2.96, 16.0, 0.02], ["Mo", -2.06, 1, 14, 2.64, 2.96, 16.1, -0.04], ["Mo", -2.65, 1, 13, 2.64, 2.94, 17.0, 0.04], ["Mo", 1.98, 1, 13, 2.62, 2.85, 15.4, -0.04], ["Mo", 2.27, 1, 15, 2.67, 3.0, 16.4, 0.11], ["Mo", -3.26, 1, 14, 2.68, 2.9, 15.6, 0.06], ["Mo", 2.98, 1, 14, 2.5, 2.91, 15.2, 0.0], ["Mo", "bulk", null, 14, 2.73, 2.91, 15.6, 0.0]]}, "r²SCAN_other_forms": [{"repeat_in_coincidence_cells": 2, "boundary_energy_J_m2": 2.089, "excess_volume_A3_per_A2": 0.22}, {"repeat_in_coincidence_cells": 2, "boundary_energy_J_m2": 2.114, "excess_volume_A3_per_A2": 0.24}], "r²SCAN_structure": {"about": "The relaxed bicrystal, in Cartesian Å. One boundary lies at z = 13.17, and the other at about 0.", "cell": [[4.456, 0.0, 0.0], [2.228, 6.495, 0.0], [0.0, 0.0, 26.337]], "atoms": ["Mo 1.11 0.87 0.50", "Mo 5.57 3.52 0.68", "Mo 5.57 6.10 1.19", "Mo 3.34 2.27 1.98", "Mo 3.34 4.92 2.27", "Mo 1.11 1.14 2.98", "Mo 5.57 3.84 3.44", "Mo 5.57 6.46 3.98", "Mo 3.34 2.68 4.56", "Mo 3.34 5.33 5.07", "Mo 1.11 1.52 5.63", "Mo 5.57 4.20 6.16", "Mo 3.34 0.37 6.71", "Mo 3.34 3.05 7.25", "Mo 3.34 5.74 7.80", "Mo 1.11 1.90 8.33", "Mo 5.57 4.56 8.83", "Mo 3.34 0.78 9.44", "Mo 3.34 3.42 9.91", "Mo 3.34 6.18 10.52", "Mo 1.11 2.26 11.11", "Mo 5.57 4.92 11.34", "Mo 3.34 1.35 12.30", "Mo 3.34 3.94 12.54", "Mo 5.57 5.63 13.67", "Mo 1.11 2.97 13.85", "Mo 1.11 0.39 14.36", "Mo 3.34 4.23 15.15", "Mo 3.34 1.57 15.44", "Mo 5.57 5.36 16.15", "Mo 1.11 2.65 16.61", "Mo 1.11 0.04 17.15", "Mo 3.34 3.82 17.73", "Mo 3.34 1.16 18.23", "Mo 5.57 4.98 18.79", "Mo 1.11 2.29 19.33", "Mo 3.34 6.13 19.88", "Mo 3.34 3.45 20.41", "Mo 3.34 0.75 20.96", "Mo 5.57 4.59 21.49", "Mo 1.11 1.93 22.00", "Mo 3.34 5.72 22.61", "Mo 3.34 3.07 23.08", "Mo 3.34 0.32 23.68", "Mo 5.57 4.24 24.27", "Mo 1.11 1.58 24.51", "Mo 3.34 5.15 25.47", "Mo 3.34 2.56 25.71"]}, "run_times": ["search for the boundary's low forms, on the learned potential NEP89 (in LAMMPS) and the learned potential PET-MAD, 2 runs: 325 to 376 s each on 16 vCPUs (AMD EPYC).", "r²SCAN relaxation of the bulk, in our DFT code (1 atoms): 12 s on 16 vCPUs (AMD EPYC).", "r²SCAN relaxation of one form of the boundary, with single points of it and of the perfect crystal, in our DFT code, 6 runs (48 to 96 atoms): 129 to 557 s each on 16 vCPUs (AMD EPYC).", "r²SCAN single points of the bicrystal and the perfect crystal, in our DFT code, 3 runs (48 to 96 atoms): 292 to 1,243 s each on 16 vCPUs (AMD EPYC).", "search for the weakest cut, on the learned potential PET-MAD (48 atoms): 27 s on 16 vCPUs (AMD EPYC).", "r²SCAN relaxation and single point of the cleaved cell, in our DFT code (48 atoms): 478 s on 16 vCPUs (AMD EPYC).", "PBEsol relaxation of the bulk, in our DFT code (1 atoms): 13 s on 16 vCPUs (AMD EPYC).", "PBEsol single points of the bicrystal and the perfect crystal, in our DFT code (48 atoms): 153 s on 16 vCPUs (AMD EPYC).", "PBEsol single point of the cleaved cell, in our DFT code (48 atoms): 229 s on 16 vCPUs (AMD EPYC).", "RPBE relaxation of the bulk, in our DFT code (1 atoms): 13 s on 16 vCPUs (AMD EPYC).", "RPBE single points of the bicrystal and the perfect crystal, in our DFT code (48 atoms): 126 s on 16 vCPUs (AMD EPYC).", "RPBE single point of the cleaved cell, in our DFT code (48 atoms): 196 s on 16 vCPUs (AMD EPYC)."]}